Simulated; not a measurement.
{"formula": "CaMgIn4", "space_group": "Immm", "property": "optical response and colour of a metal", "method": {"name": "r²SCAN", "program": "dft", "known_error": "In our tests on 21 metals, its reflectance near 633 nm missed the measured one by 4 percentage points in the median, but by 19 to 28 in copper, TiN and AuAl₂, and in an earlier test by 38 in VN."}, "notes": ["The spectrum is that of independent particles, without local fields or spin–orbit coupling. The free electrons' damping isn't calculated, but taken as 0.1 eV. The transitions between bands are smeared by 0.1 eV, and their lifetimes, which would smooth peaks and dips, are left out.", "A reflectance is a flat surface's at normal incidence, and the colour is that of its mirror reflection in daylight. They and ε are means over polarisations. The film is free-standing and has that mean ε, and the sunlight is AM1.5G. The sphere is far smaller than the wavelength, and a value for a range is a mean over photon energy.", "The lowest plasmon is taken as the first energy at which ε₁ rises through zero with an ε₂ under 2, or under 5 if that zero is sharp. The strongest peak of energy loss can lie far higher. Over 8 eV ε₁ often grazes zero, so the plasmon can be many eV wide, and another zero could have counted. Its energy hasn't been tested against measurement."], "structure": {"cell": {"a": 4.707, "b": 7.502, "c": 8.91}, "sites": [["Ca", "2a", 0, 0, 0], ["Mg", "2d", 0.5, 0, 0.5], ["In", "8l", 0, 0.2016, 0.3367]], "relaxed_in": "r²SCAN", "starting_structure": "a calculated one from the Alexandria database"}, "values": {"unscreened_plasma_energy_of_free_electrons_eV": 4.86, "least_unscreened_plasma_energy_over_polarisations_eV": 4.32, "polarisation_of_plasmon_and_onset": "along c", "lowest_plasmon_eV": 11.35, "interband_onset_eV": null, "reflectance_percent": {"450 nm": 73, "550 nm": 70, "633 nm": 68, "650 nm": 68}, "permittivity_at_633_nm": {"ε1": -13, "ε2": 35}, "interband_ε2": {"0.5 eV": 33, "0.75 eV": 32, "1 eV": 47, "1.25 eV": 41, "1.5 eV": 43, "2 eV": 33, "3 eV": 11, "5 eV": 3.5}, "plasmonic_quality_−ε1/ε2_at_633_nm": 0.37, "colour_CIELAB": {"L*": 87, "a*": 0, "b*": -3, "C*": 3}, "sunlight_absorbed_by_an_opaque_piece_percent": 32, "daylight_through_a_10_nm_film_percent": 13, "width_of_hyperbolic_range_eV": 0.0, "absorption_of_a_small_sphere_in_water_um2_per_um3": {"400 to 700 nm": 9.1, "700 to 1350 nm": 3.6}, "mean_interband_ε2_from_800_to_2500_nm": 39}, "ground_state": {"method": "r²SCAN", "program": "dft", "energy_above_hull_meV_per_atom": 43, "magnetic_order": "none"}, "notes_on_the_results": {"notes": ["The free electrons' plasma energy is 4.86 eV (5.0 along a, 4.3 along b and 5.2 along c). The plasmon is given for light polarised along c, where the crystal conducts best. That polarisation's ε₁ first rises through zero at 0.64 eV, but with an ε₂ of 42 that is too damped to count as a plasmon. The lowest zero that is sharp, or has little loss, is the plasmon at 11.35 eV.", "Up to 8 eV, the mean ε₂ of the transitions between bands has a local peak of 47 at 1.0 eV. For light polarised along c, the ε₂ of the transitions between bands is already over 1 at 0.3 eV, the lowest energy that is looked at, so no onset is given. A clear window, in which it stays under 1 just above the plasmon, is looked for only where the plasmon lies under 5 eV.", "At 633 nm, by axis, ε is −7.4 + 37i along a, 1.5 + 30i along b and −32 + 36i along c. Depending on the polarisation, it reflects 67% along a, 59% along b and 79% along c, a contrast of 20 points.", "The absorption of a small sphere of it in water has no strong, clear peak between 0.5 and 5 eV, but rises to 130 μm² per μm³ by 5 eV. The sphere's plasmon needs ε₁ near −3.5 and a small ε₂.", "From 1.39 eV to 2.02 eV, ε₁ is negative for one polarisation and positive for another, and that is the widest of several such stretches. But to count as hyperbolic it has to be larger in size than ε₂ in both, and no such range is 0.05 eV wide. Within that stretch it comes nearest at 1.55 eV, where ε is 9.4 + 32i along a, 4.1 + 25i along b and −22 + 72i along c."]}, "run_times": {"this_property": ["r²SCAN single point with independent-particle optics (6 atoms, 360 k-points, 86 bands, k·p interpolation between the k-points): 42 s on 4 vCPUs (AMD EPYC)."]}}